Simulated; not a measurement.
{"formula": "Na2MnGe2Se6", "space_group": "I4/mcm", "property": "magnetic ordering temperature, exchange couplings and magnons", "method": {"name": "r²SCAN+rVV10 fit to collinear orders' energies, with a classical Monte Carlo", "program": "The DFT code and UppASD 6.0.2", "known_error": "On insulators in our tests, it came within a quarter of the measured ordering temperature for 8 of 17, and was mostly too high."}, "notes": ["The couplings are from the energies of collinear orders, with the relaxed crystal held. 10 runs were made, in cells of up to 44 atoms. The k-meshes have 15 to 27 points.", "The Curie–Weiss temperature is much rougher than an ordering temperature, and can have the wrong sign where couplings compete.", "With the same couplings, quantum spins S would have mean-field and Curie–Weiss temperatures (S + 1)/S times as large as these classical ones.", "For Cr, Mn, Fe and Ni, r²SCAN's couplings are about 1.2 to 2.2 times too strong (judging by Alaei et al., arXiv:2504.15764). Classical spins order too low, which partly hides that in the temperature.", "The remaining notes are on the crystal's structure and ground state.", "Without a U, the gap in r²SCAN+rVV10 of a compound with moments on an open d shell can be several times too narrow.", "r²SCAN+rVV10 can choose the wrong magnetic order, or give one to a crystal that really has none."], "caution": "Some of these results are doubtful; see the notes after them.", "structure": {"cell": {"a": 7.745, "c": 18.98}, "sites": [["Na", "8f", 0, 0, 0.1116], ["Mn", "4b", 0, 0.5, 0.25], ["Ge", "8g", 0, 0.5, 0.0848], ["Se", "8h", 0.1639, 0.6639, 0], ["Se", "16l", 0.1712, 0.6712, 0.3411]], "relaxed_in": "r²SCAN+rVV10", "starting_structure": "a measured one from the Crystallography Open Database"}, "values": {"neel_temperature_K": null}, "measured": ["The measured magnetic order is antiferromagnetic, at low temperature (Zhou et al., Journal of Materials Chemistry C, 2016).", "The measured Néel temperature is 11 K (Zhou et al., Journal of Materials Chemistry C, 2016).", "A real order can be non-collinear, or repeat over a longer distance than any of the few arrangements that are calculated."], "ground_state": {"method": "r²SCAN+rVV10", "program": "dft", "energy_above_hull_meV_per_atom": 6, "magnetic_order": "antiferromagnetic"}, "notes_on_the_results": {"notes": ["The fit is too poor for any of the figures below to be given as a value. Such a misfit comes from couplings of more than two spins, from orbitals that are filled differently in different orders, or from longer couplings than could be fitted.", "They are fitted to E = −Σ J e·e over pairs of unit vectors, so a positive J favours parallel spins. There are 3 couplings, out to 9.5 Å, which take in those of longer bonds. Of the couplings, 2 are too small to tell from none, and taken as none. The fit misses the energies by 2.0 meV per spin, where those energies span 8.1 meV per spin. The spins are Mn 5.0 μB, by the orders' net moments.", "The chief couplings in meV, each with the first atom's number of such neighbours and how their spins lie: Mn–Mn −1.46 (4 at 5.48 Å, opposed).", "All of one atom's couplings add up to: Mn +5.84 meV. In such a sum each counts as positive where it favours this order. In the model, parallel spins lie 5.8 meV per spin above this order, with the structure held.", "In the model this order is stable against every small turn, so no spiral, canting or other order lies lower.", "In a classical Monte Carlo (UppASD) it orders at 9.8 K, against 23 K in mean field. In one direction its order has next to no stiffness, since its layers or chains are hardly coupled or since couplings cancel, and a lone layer or chain of such spins never quite orders. So the Monte Carlo's figure is only an estimate: the temperature at which the order spreads across the finite sample that was simulated, or across one of its layers. Whether and where the real crystal orders would depend on its anisotropy and on quantum fluctuations, which are left out. The Curie–Weiss temperature is −23 K for these classical spins.", "Magnons, by UppASD's linear spin-wave theory without anisotropy: their band is 2.3 meV wide, and long waves travel at 1.4 km/s in the fastest direction. The long waves' speed in the slowest direction couldn't be settled."]}, "run_times": {"this_property": ["r²SCAN+rVV10 single point, 8 runs (44 atoms, spin-polarised): from 17 s (18 k-points) to 27 s (15 k-points) on 16 vCPUs (AMD EPYC), summing to 2.8 min.", "r²SCAN+rVV10 single point, 2 runs (22 atoms, 3×3×3 k-mesh, spin-polarised): 25 to 43 s each on 4 vCPUs (AMD EPYC).", "UppASD, classical Heisenberg Monte Carlo temperature scan with the model's ground state and spin waves (4 spins and 8 couplings per cell, supercells of some thousands of spins): 72 s on 16 vCPUs (AMD EPYC).", "Together these used 68 vCPU-minutes."]}}